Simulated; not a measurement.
{"formula": "Li3Er2YSe6", "space_group": "C2/m", "property": "relaxed structure and formation energy", "method": {"name": "r²SCAN", "program": "our DFT code", "known_error": "On compounds of trivalent lanthanides with 4f in the core in our tests, it missed measured volumes by 1.5% and five formation enthalpies by 0.1 eV per atom on average. Its competing phases and elements may have used any of our builds. Put on one zero, their energies agreed within 0.13 meV per atom in nine of ten, but about one magnetic run in fifty ended in another state."}, "notes": ["A learned potential took the relaxation's first steps, and DFT finished it. No distortion of lower symmetry was looked for, except any that an order of spins or orbitals brings, so the crystal may be unstable against one.", "The hull is built from a list of measured and predicted phases of these elements, in the same method. Most of those were relaxed by a learned potential and then loosely by DFT, which in a few left the potential's cell as it was.", "A label such as Li1 counts that element's sites, in the structure's order.", "The formation energy is relative to bcc Li, hcp Er (taken without spin, though weak 5d moments would lower that metal by about 20 meV per atom in r²SCAN with 4f frozen), hcp Y (ferromagnetic in r²SCAN, unlike the real metal; the moments lower that metal by about 40 meV per Y atom) and trigonal Se.", "Our list of phases has no other structure of this formula, so none was compared.", "Er is calculated as trivalent, with its 4f electrons held in the core, so their moment and levels are left out. Its PAW file is pslibrary's, regenerated with an added f projector that was set by agreement with VASP.", "Holding 4f in the core leaves false steps in formation energy from one lanthanide to the next. The energy above the hull mostly cancels these steps. A frozen 4f shell overstates the lanthanides' contraction. In our r²SCAN tests against measured cells, insulators' volumes were typically 2% too large with Pr or Nd and 1 to 2% too small with Dy to Tm, against 0.5% too large with Y, La or Lu.", "The gap in r²SCAN is usually too narrow, but the 4f levels that are left out, above all Pr's and Tb's, can really lie inside a wide gap, and make the real one narrower still."], "values": {"formation_energy_eV_per_atom": -1.961, "energy_above_hull_meV_per_atom": 0, "band_gap_eV": 2.02, "gap_is_direct": false, "least_direct_gap_eV": 2.58, "density_g_per_cm3": 5.56, "volume_Å3_per_atom": 22.83, "magnetic_order_without_4f_moments": "none", "dimensions_of_bonding": 3, "is_polar": false, "nearest_neighbours_Å": {"Li–Se": 2.82, "Er–Se": 2.83, "Y–Se": 2.85}, "neighbours": {"Li1": "6 Se (2 at 2.82 and 4 at 2.84 Å) [LiSe₆ octahedron]", "Li2": "6 Se (2 at 2.82, 2 at 2.84 and 2 at 2.85 Å) [LiSe₆ octahedron]", "Er": "6 Se at 2.83 Å [ErSe₆ octahedron]", "Y": "6 Se at 2.85 Å [YSe₆ octahedron]", "Se1": "3 Li (1 at 2.82 and 2 at 2.85 Å), 2 Er at 2.83 Å and 1 Y at 2.85 Å", "Se2": "3 Li (1 at 2.82 and 2 at 2.84 Å), 2 Er at 2.83 Å and 1 Y at 2.85 Å"}, "shortest_distances_of_other_pairs_Å": {"Li–Er": 3.99, "Li–Y": 3.99}, "lowest_mixture_of_other_formulas": [{"formula": "LiErSe2", "space_group": "R-3m", "share_of_atoms": 0.667, "formation_energy_eV_per_atom": -1.961, "structure_is_from": "the Materials Project"}, {"formula": "LiYSe2", "space_group": "R-3m", "share_of_atoms": 0.333, "formation_energy_eV_per_atom": -1.961, "structure_is_from": "the Materials Project"}], "energy_above_that_mixture_meV_per_atom": 0}, "structure": {"cell": {"a": 6.987, "b": 12.101, "c": 6.886, "beta": 109.77}, "sites": [["Li", "2a", 0, 0, 0], ["Li", "4g", 0, 0.333, 0], ["Er", "4h", 0, 0.1666, 0.5], ["Y", "2d", 0, 0.5, 0.5], ["Se", "4i", 0.2474, 0, 0.7504], ["Se", "8j", 0.2486, 0.168, 0.25]], "relaxed_in": "r²SCAN", "before_relaxation": {"source": "a calculated one from the Alexandria database", "space_group": "C2/m", "cell": {"a": 7.013, "b": 12.147, "c": 6.901, "beta": 109.8}, "sites": [["Li", "2a", 0, 0, 0], ["Li", "4g", 0, 0.3331, 0], ["Er", "4h", 0, 0.1667, 0.5], ["Y", "2d", 0, 0.5, 0.5], ["Se", "4i", 0.2484, 0, 0.7525], ["Se", "8j", 0.2481, 0.1678, 0.2479]]}}, "notes_on_the_results": {"notes": ["Through its 6 Se, each Li shares edges with 6 Li, 4 Er and 2 Y, and corners with 4 Er and 2 Y. Through its 6 Se, Er shares edges with 6 Li, 3 Er and 3 Y, and corners with 6 Li. Through its 6 Se, Y shares edges with 6 Li and 6 Er, and corners with 6 Li.", "No moments survive from a start with parallel spins.", "The band gap is indirect, from a point near k = (0.06, 0.08, −0.01) to the zone-boundary point k = (0, 1, 0). The least direct gap lies at a point near k = (0.01, 0.76, 0). Here k is in the reciprocal axes of the conventional cell."]}, "run_times": {"relaxation_and_ground_state": ["The learned potential PET-OMat, first guess at the structure, which DFT may not use (12 atoms): 9 s on 4 vCPUs (Intel Xeon).", "Our DFT code, r²SCAN single point, 2 runs (12 atoms): 32 s (36 k-points, spin-polarised) and 32 s (135 k-points) on 4 vCPUs (Intel Xeon).", "Our DFT code, r²SCAN relaxation (12 atoms, 36 k-points, 6 steps): 29 s on 4 vCPUs (Intel Xeon).", "Our DFT code, r²SCAN single point with band energies (12 atoms, 36 k-points, bands at 65 k-points): 16 s on 16 vCPUs (Intel Xeon).", "Our DFT code, r²SCAN single point with band energies, 2 runs (12 atoms, 36 k-points): 22 s (bands at 32 k-points) and 22 s (bands at 30 k-points) on 4 vCPUs (Intel Xeon).", "Together these used 14 vCPU-minutes."]}}